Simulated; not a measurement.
{"material": "amorphous Zr₀.₉Ta₀.₁O₂.₀₅ on 4H-SiC", "family": "amorphous insulators on GaN and silicon carbide", "design": {"channel": "4H-SiC", "host": "Zr", "guest": "Ta", "share": 0.1, "nitrogen": 0}, "what": "one periodic stack of amorphous Zr₀.₉Ta₀.₁O₂.₀₅ and 4H-SiC(0001), with two interfaces", "formula": "Ta4Zr31C120H24O84Si120", "method": "Quenched from the melt with the learned potential PET-MAD, and partly relaxed in r²SCAN with the channel's inner planes held. The barriers use this stack's line-up, HSE06 edges for the channel, and dielectric-dependent PBE0 edges for the vibrating glass. The channel is two mirrored halves, whose backs are capped with hydrogen and face each other across a gap.", "check_against_measurements": {"summary": "Barriers for holes were compared with 18 photoemission values from three groups, mostly of simple oxides on GaN. A change of insulator within one group's values was 0.63 eV off, against 1.03 eV for predicting no change, but among the metal oxides alone it was hardly better than predicting no change. Barriers for electrons failed the same check (1.6 eV off, no better than no change), and oxynitrides, the interface's own dipole and the other properties are unchecked.", "properties": {"barrier for holes": {"bar": "missed, with an error in a change of 0.63 eV, where 0.5 was allowed and predicting no change gives 1.03", "least_change_taken_as_resolved": "0.65 eV"}}, "failed": {"barrier for electrons": "an error in a change of 1.63 eV, against a bar of 0.50 and 1.60 for predicting no change"}}, "known_limit": "Against 12 measured cases on GaN and SiC, ten of this method's conduction edges were within about 0.8 eV, as often high as low. MgO's was about 3 eV too low, and that of an oxide of Al and Ti 1.5 eV too high. So a change in the barrier for electrons between insulators was no better than predicting none.", "caveats": ["By our own rule, a cell is partly crystallised if its cations' strongest Bragg peak is over half a perfect crystal's. Glassy ones have 0.15 to 0.4 of it, and some lie between.", "The hybrid's gaps of these glasses can miss those of real films by about 2 eV either way. Silica's is 9.9 eV against a measured 8.9 (Afanas'ev and Stesmans, 2000), and MgO's barriers on GaN are 2.3 eV for holes and 0.1 for electrons, against a measured 1.2 and 2.8 (Supardan and colleagues, 2019)."], "quench_ps": 13.8, "partly_crystallised": false, "strongest_bragg_peak_of_the_cations": 0.335, "barriers_ev": {"electrons": 0.137, "holes": 2.169}, "r2scan_gap_at_one_k_point_ev": 2.506, "largest_force_left_ev_angstrom": 0.12, "structure_from_learned_potential": {"lattice_angstrom": [[9.228, 5.328, 0.0], [-9.228, 5.328, 0.0], [0.0, 0.0, 44.599]], "sites_fractional": [["Si", 0.0017, 0.5014, 0.6158], ["Si", 0.1652, 0.8304, 0.6159], ["Si", 0.0003, 0.9983, 0.6156], ["Si", 0.1677, 0.3317, 0.615], ["Si", 0.3327, 0.6656, 0.6154], ["Si", 0.3362, 0.1655, 0.6142], ["Si", 0.4989, 0.5009, 0.6138], ["Si", 0.6648, 0.8313, 0.6147], ["Si", 0.5001, 0.0015, 0.6139], ["Si", 0.6687, 0.3347, 0.615], ["Si", 0.8369, 0.667, 0.6156], ["Si", 0.8355, 0.165, 0.6142], ["C", 0.1671, 0.6664, 0.601], ["C", 0.3315, 0.9978, 0.6006], ["C", 0.1678, 0.1654, 0.6011], ["C", 0.3322, 0.4996, 0.6004], ["C", 0.4988, 0.8331, 0.6009], ["C", 0.5007, 0.3336, 0.6006], ["C", 0.6684, 0.6654, 0.601], ["C", 0.8336, 0.9974, 0.6007], ["C", 0.6685, 0.1675, 0.6007], ["C", 0.8356, 0.5007, 0.6009], ["C", 0.0008, 0.833, 0.601], ["C", 0.0024, 0.3348, 0.6012], ["Si", 0.1666, 0.6666, 0.5585], ["Si", 0.3324, 0.9992, 0.5582], ["Si", 0.1667, 0.1663, 0.5584], ["Si", 0.3327, 0.5, 0.5581], ["Si", 0.4994, 0.8331, 0.5583], ["Si", 0.5002, 0.3336, 0.5581], ["Si", 0.6674, 0.6665, 0.5584], ["Si", 0.8334, 0.9993, 0.5583], ["Si", 0.6671, 0.1669, 0.5583], ["Si", 0.8339, 0.5003, 0.5584], ["Si", 0.0001, 0.8332, 0.5585], ["Si", 0.0006, 0.3341, 0.5585], ["C", 0.1667, 0.5, 0.544], ["C", 0.3333, 0.8333, 0.544], ["C", 0.1667, 1.0, 0.544], ["C", 0.3333, 0.3333, 0.544], ["C", 0.5, 0.6667, 0.544], ["C", 0.5, 0.1667, 0.544], ["C", 0.6667, 0.5, 0.544], ["C", 0.8333, 0.8333, 0.544], ["C", 0.6667, 1.0, 0.544], ["C", 0.8333, 0.3333, 0.544], ["C", 0.0, 0.6667, 0.544], ["C", 0.0, 0.1667, 0.544], ["Si", 0.1667, 0.5, 0.5016], ["Si", 0.3333, 0.8333, 0.5016], ["Si", 0.1667, 1.0, 0.5016], ["Si", 0.3333, 0.3333, 0.5016], ["Si", 0.5, 0.6667, 0.5016], ["Si", 0.5, 0.1667, 0.5016], ["Si", 0.6667, 0.5, 0.5016], ["Si", 0.8333, 0.8333, 0.5016], ["Si", 0.6667, 1.0, 0.5016], ["Si", 0.8333, 0.3333, 0.5016], ["Si", 0.0, 0.6667, 0.5016], ["Si", 0.0, 0.1667, 0.5016], ["C", 0.1667, 0.6667, 0.4874], ["C", 0.3333, 0.0, 0.4874], ["C", 0.1667, 0.1667, 0.4874], ["C", 0.3333, 0.5, 0.4874], ["C", 0.5, 0.8333, 0.4874], ["C", 0.5, 0.3333, 0.4874], ["C", 0.6667, 0.6667, 0.4874], ["C", 0.8333, 0.0, 0.4874], ["C", 0.6667, 0.1667, 0.4874], ["C", 0.8333, 0.5, 0.4874], ["C", 0.0, 0.8333, 0.4874], ["C", 0.0, 0.3333, 0.4874], ["Si", 0.1667, 0.6667, 0.4451], ["Si", 0.3333, 0.0, 0.4451], ["Si", 0.1667, 0.1667, 0.4451], ["Si", 0.3333, 0.5, 0.4451], ["Si", 0.5, 0.8333, 0.4451], ["Si", 0.5, 0.3333, 0.4451], ["Si", 0.6667, 0.6667, 0.4451], ["Si", 0.8333, 0.0, 0.4451], ["Si", 0.6667, 0.1667, 0.4451], ["Si", 0.8333, 0.5, 0.4451], ["Si", 0.0, 0.8333, 0.4451], ["Si", 0.0, 0.3333, 0.4451], ["C", 1.0, 0.5, 0.4311], ["C", 0.1667, 0.8333, 0.4311], ["C", 0.0, 0.0, 0.4311], ["C", 0.1667, 0.3333, 0.4311], ["C", 0.3333, 0.6667, 0.4311], ["C", 0.3333, 0.1667, 0.4311], ["C", 0.5, 0.5, 0.4311], ["C", 0.6667, 0.8333, 0.4311], ["C", 0.5, 1.0, 0.4311], ["C", 0.6667, 0.3333, 0.4311], ["C", 0.8333, 0.6667, 0.4311], ["C", 0.8333, 0.1667, 0.4311], ["Si", 1.0, 0.5, 0.3886], ["Si", 0.1667, 0.8333, 0.3886], ["Si", 0.0, 0.0, 0.3886], ["Si", 0.1667, 0.3333, 0.3886], ["Si", 0.3333, 0.6667, 0.3886], ["Si", 0.3333, 0.1667, 0.3886], ["Si", 0.5, 0.5, 0.3886], ["Si", 0.6667, 0.8333, 0.3886], ["Si", 0.5, 1.0, 0.3886], ["Si", 0.6667, 0.3333, 0.3886], ["Si", 0.8333, 0.6667, 0.3886], ["Si", 0.8333, 0.1667, 0.3886], ["C", 0.1667, 0.6667, 0.3745], ["C", 0.3333, 0.0, 0.3745], ["C", 0.1667, 0.1667, 0.3745], ["C", 0.3333, 0.5, 0.3745], ["C", 0.5, 0.8333, 0.3745], ["C", 0.5, 0.3333, 0.3745], ["C", 0.6667, 0.6667, 0.3745], ["C", 0.8333, 0.0, 0.3745], ["C", 0.6667, 0.1667, 0.3745], ["C", 0.8333, 0.5, 0.3745], ["C", 0.0, 0.8333, 0.3745], ["C", 0.0, 0.3333, 0.3745], ["H", 0.1667, 0.6667, 0.3505], ["H", 0.3333, 0.0, 0.3505], ["H", 0.1667, 0.1667, 0.3505], ["H", 0.3333, 0.5, 0.3505], ["H", 0.5, 0.8333, 0.3505], ["H", 0.5, 0.3333, 0.3505], ["H", 0.6667, 0.6667, 0.3505], ["H", 0.8333, 0.0, 0.3505], ["H", 0.6667, 0.1667, 0.3505], ["H", 0.8333, 0.5, 0.3505], ["H", 0.0, 0.8333, 0.3505], ["H", 0.0, 0.3333, 0.3505], ["Si", 0.0011, 0.5061, 0.0005], ["Si", 0.1708, 0.8372, 0.9998], ["Si", 0.0031, 0.0066, 0.9997], ["Si", 0.1719, 0.3379, 0.0004], ["Si", 0.3386, 0.6689, 0.9989], ["Si", 0.3329, 0.1689, 0.0014], ["Si", 0.5036, 0.5041, 0.0006], ["Si", 0.6719, 0.8384, 0.9986], ["Si", 0.4976, 0.0021, 0.9984], ["Si", 0.6692, 0.34, 0.9993], ["Si", 0.8362, 0.674, 0.0007], ["Si", 0.8384, 0.1735, 0.9983], ["C", 0.1705, 0.6702, 0.0134], ["C", 0.3345, 0.0023, 0.0146], ["C", 0.1667, 0.1705, 0.0148], ["C", 0.3362, 0.503, 0.0145], ["C", 0.5036, 0.8377, 0.0127], ["C", 0.5021, 0.3359, 0.0141], ["C", 0.6697, 0.6719, 0.0144], ["C", 0.8363, 0.0059, 0.0134], ["C", 0.668, 0.17, 0.0119], ["C", 0.835, 0.5056, 0.0144], ["C", 0.0042, 0.8393, 0.0136], ["C", 0.0036, 0.3389, 0.0137], ["Si", 0.1676, 0.6672, 0.0561], ["Si", 0.3336, 0.0001, 0.0565], ["Si", 0.1662, 0.1672, 0.0567], ["Si", 0.3336, 0.5005, 0.0565], ["Si", 0.5008, 0.8342, 0.0556], ["Si", 0.5006, 0.3338, 0.0564], ["Si", 0.6672, 0.6678, 0.0564], ["Si", 0.8337, 0.0011, 0.056], ["Si", 0.6667, 0.1669, 0.0554], ["Si", 0.8334, 0.5008, 0.0565], ["Si", 0.0009, 0.8345, 0.0563], ["Si", 0.0006, 0.3342, 0.0562], ["C", 0.1667, 0.5, 0.0704], ["C", 0.3333, 0.8333, 0.0704], ["C", 0.1667, 1.0, 0.0704], ["C", 0.3333, 0.3333, 0.0704], ["C", 0.5, 0.6667, 0.0704], ["C", 0.5, 0.1667, 0.0704], ["C", 0.6667, 0.5, 0.0704], ["C", 0.8333, 0.8333, 0.0704], ["C", 0.6667, 1.0, 0.0704], ["C", 0.8333, 0.3333, 0.0704], ["C", 0.0, 0.6667, 0.0704], ["C", 0.0, 0.1667, 0.0704], ["Si", 0.1667, 0.5, 0.1129], ["Si", 0.3333, 0.8333, 0.1129], ["Si", 0.1667, 1.0, 0.1129], ["Si", 0.3333, 0.3333, 0.1129], ["Si", 0.5, 0.6667, 0.1129], ["Si", 0.5, 0.1667, 0.1129], ["Si", 0.6667, 0.5, 0.1129], ["Si", 0.8333, 0.8333, 0.1129], ["Si", 0.6667, 1.0, 0.1129], ["Si", 0.8333, 0.3333, 0.1129], ["Si", 0.0, 0.6667, 0.1129], ["Si", 0.0, 0.1667, 0.1129], ["C", 0.1667, 0.6667, 0.1271], ["C", 0.3333, 0.0, 0.1271], ["C", 0.1667, 0.1667, 0.1271], ["C", 0.3333, 0.5, 0.1271], ["C", 0.5, 0.8333, 0.1271], ["C", 0.5, 0.3333, 0.1271], ["C", 0.6667, 0.6667, 0.1271], ["C", 0.8333, 0.0, 0.1271], ["C", 0.6667, 0.1667, 0.1271], ["C", 0.8333, 0.5, 0.1271], ["C", 0.0, 0.8333, 0.1271], ["C", 0.0, 0.3333, 0.1271], ["Si", 0.1667, 0.6667, 0.1694], ["Si", 0.3333, 0.0, 0.1694], ["Si", 0.1667, 0.1667, 0.1694], ["Si", 0.3333, 0.5, 0.1694], ["Si", 0.5, 0.8333, 0.1694], ["Si", 0.5, 0.3333, 0.1694], ["Si", 0.6667, 0.6667, 0.1694], ["Si", 0.8333, 0.0, 0.1694], ["Si", 0.6667, 0.1667, 0.1694], ["Si", 0.8333, 0.5, 0.1694], ["Si", 0.0, 0.8333, 0.1694], ["Si", 0.0, 0.3333, 0.1694], ["C", 1.0, 0.5, 0.1834], ["C", 0.1667, 0.8333, 0.1834], ["C", 0.0, 0.0, 0.1834], ["C", 0.1667, 0.3333, 0.1834], ["C", 0.3333, 0.6667, 0.1834], ["C", 0.3333, 0.1667, 0.1834], ["C", 0.5, 0.5, 0.1834], ["C", 0.6667, 0.8333, 0.1834], ["C", 0.5, 1.0, 0.1834], ["C", 0.6667, 0.3333, 0.1834], ["C", 0.8333, 0.6667, 0.1834], ["C", 0.8333, 0.1667, 0.1834], ["Si", 1.0, 0.5, 0.2258], ["Si", 0.1667, 0.8333, 0.2258], ["Si", 0.0, 0.0, 0.2258], ["Si", 0.1667, 0.3333, 0.2258], ["Si", 0.3333, 0.6667, 0.2258], ["Si", 0.3333, 0.1667, 0.2258], ["Si", 0.5, 0.5, 0.2258], ["Si", 0.6667, 0.8333, 0.2258], ["Si", 0.5, 1.0, 0.2258], ["Si", 0.6667, 0.3333, 0.2258], ["Si", 0.8333, 0.6667, 0.2258], ["Si", 0.8333, 0.1667, 0.2258], ["C", 0.1667, 0.6667, 0.24], ["C", 0.3333, 0.0, 0.24], ["C", 0.1667, 0.1667, 0.24], ["C", 0.3333, 0.5, 0.24], ["C", 0.5, 0.8333, 0.24], ["C", 0.5, 0.3333, 0.24], ["C", 0.6667, 0.6667, 0.24], ["C", 0.8333, 0.0, 0.24], ["C", 0.6667, 0.1667, 0.24], ["C", 0.8333, 0.5, 0.24], ["C", 0.0, 0.8333, 0.24], ["C", 0.0, 0.3333, 0.24], ["H", 0.1667, 0.6667, 0.264], ["H", 0.3333, 0.0, 0.264], ["H", 0.1667, 0.1667, 0.264], ["H", 0.3333, 0.5, 0.264], ["H", 0.5, 0.8333, 0.264], ["H", 0.5, 0.3333, 0.264], ["H", 0.6667, 0.6667, 0.264], ["H", 0.8333, 0.0, 0.264], ["H", 0.6667, 0.1667, 0.264], ["H", 0.8333, 0.5, 0.264], ["H", 0.0, 0.8333, 0.264], ["H", 0.0, 0.3333, 0.264], ["O", 0.0132, 0.6706, 0.7051], ["O", 0.0021, 0.9532, 0.7296], ["O", 0.575, 0.6693, 0.9059], ["O", 0.0732, 0.2397, 0.7721], ["O", 0.1467, 0.0129, 0.7837], ["O", 0.9172, 0.4359, 0.9089], ["O", 0.2434, 0.6552, 0.7394], ["O", 0.8611, 0.1949, 0.9618], ["O", 0.0331, 0.3993, 0.8551], ["Zr", 0.6254, 0.9861, 0.8872], ["Zr", 0.8418, 0.8616, 0.9309], ["O", 0.0056, 0.9933, 0.6525], ["O", 0.5688, 0.8076, 0.7175], ["O", 0.6565, 0.4334, 0.9021], ["O", 0.2122, 0.9988, 0.6981], ["Ta", 0.3196, 0.9068, 0.9307], ["O", 0.3127, 0.161, 0.9658], ["Zr", 0.9805, 0.1641, 0.8674], ["Zr", 0.808, 0.4869, 0.6826], ["O", 0.4702, 0.993, 0.9619], ["O", 0.4285, 0.235, 0.7072], ["O", 0.5467, 0.0804, 0.8137], ["Ta", 0.3426, 0.6613, 0.8082], ["Zr", 0.6182, 0.2928, 0.8051], ["Zr", 0.0133, 0.0686, 0.8019], ["O", 0.987, 0.9938, 0.8466], ["O", 0.6733, 0.346, 0.6513], ["O", 0.961, 0.6028, 0.8631], ["O", 0.334, 0.0782, 0.9137], ["Zr", 0.4044, 0.552, 0.9319], ["O", 0.1363, 0.2618, 0.8293], ["Zr", 0.1467, 0.6035, 0.8785], ["O", 0.0513, 0.9703, 0.906], ["O", 0.2976, 0.4769, 0.7922], ["Zr", 0.3628, 0.3578, 0.8224], ["O", 0.6467, 0.8142, 0.6506], ["O", 0.1768, 0.3384, 0.9626], ["O", 0.8518, 0.1623, 0.6501], ["Zr", 0.0166, 0.3628, 0.806], ["O", 0.6522, 0.0089, 0.7595], ["O", 0.9342, 0.3756, 0.7623], ["O", 0.6161, 0.3768, 0.8506], ["Zr", 0.4343, 0.8752, 0.7391], ["O", 0.5503, 0.7334, 0.8015], ["O", 0.6324, 0.5085, 0.6959], ["Zr", 0.6516, 0.9648, 0.806], ["O", 0.0649, 0.2308, 0.9083], ["O", 0.7963, 0.7124, 0.8411], ["O", 0.5057, 0.5113, 0.9645], ["Zr", 0.5887, 0.6792, 0.6851], ["O", 0.7899, 0.4633, 0.7308], ["Ta", 0.4667, 0.2542, 0.8889], ["O", 0.6706, 0.6556, 0.7503], ["O", 0.3472, 0.662, 0.9626], ["Zr", 0.219, 0.096, 0.7391], ["O", 0.0057, 0.0109, 0.9622], ["Zr", 0.3091, 0.9812, 0.8028], ["O", 0.3227, 0.6572, 0.6524], ["Zr", 0.3462, 0.3341, 0.68], ["O", 0.3932, 0.1954, 0.8076], ["O", 0.9116, 0.6631, 0.7794], ["O", 0.3902, 0.8392, 0.7889], ["O", 0.6075, 0.9016, 0.8491], ["Zr", 0.7837, 0.9073, 0.7356], ["O", 0.9894, 0.506, 0.9633], ["Zr", 0.2261, 0.4151, 0.7417], ["O", 0.4371, 0.8527, 0.9098], ["O", 0.1811, 0.8845, 0.838], ["O", 0.8433, 0.7027, 0.9039], ["O", 0.207, 0.5204, 0.9125], ["Zr", 0.8107, 0.3773, 0.8659], ["O", 0.4938, 0.0171, 0.6503], ["Zr", 0.0036, 0.858, 0.6844], ["O", 0.5554, 0.0838, 0.7119], ["O", 0.8605, 0.1132, 0.7193], ["O", 0.8251, 0.3645, 0.8196], ["O", 0.8435, 0.6851, 0.9634], ["O", 0.4639, 0.5223, 0.8497], ["O", 0.3517, 0.1717, 0.6516], ["O", 0.6939, 0.8431, 0.9624], ["Zr", 0.5712, 0.4372, 0.74], ["O", 0.0045, 0.51, 0.6532], ["Ta", 0.4087, 0.0553, 0.6837], ["O", 0.1784, 0.8361, 0.9627], ["Zr", 0.9824, 0.2469, 0.6847], ["O", 0.8207, 0.9056, 0.7836], ["O", 0.1154, 0.4484, 0.7047], ["Zr", 0.0184, 0.8283, 0.8685], ["O", 0.349, 0.3171, 0.7547], ["O", 0.6061, 0.2694, 0.7607], ["O", 0.8602, 0.1333, 0.8165], ["O", 0.8357, 0.3146, 0.6954], ["Zr", 0.1836, 0.6499, 0.6842], ["Zr", 0.7397, 0.6805, 0.794], ["O", 0.4817, 0.5021, 0.6507], ["O", 0.1319, 0.5845, 0.7962], ["Zr", 0.6506, 0.5947, 0.8725], ["Zr", 0.7474, 0.2272, 0.7349], ["O", 0.8012, 0.9739, 0.9006], ["O", 0.4035, 0.5034, 0.7113], ["O", 0.1706, 0.3196, 0.6524], ["O", 0.5684, 0.1505, 0.8853], ["O", 0.8501, 0.6689, 0.653], ["O", 0.1664, 0.2409, 0.7097], ["O", 0.3395, 0.8548, 0.6976], ["O", 0.1615, 0.7812, 0.901], ["O", 0.1585, 0.8215, 0.653], ["O", 0.3708, 0.342, 0.9146], ["Zr", 0.0176, 0.3549, 0.9366], ["Zr", 0.1877, 0.1513, 0.9317], ["O", 0.7959, 0.8017, 0.6981], ["O", 0.6825, 0.3643, 0.9627], ["O", 0.8079, 0.1858, 0.8744], ["O", 0.3077, 0.6748, 0.8481], ["Zr", 0.0005, 0.586, 0.7523], ["Zr", 0.815, 0.5206, 0.9353], ["O", 0.5803, 0.4671, 0.795], ["O", 0.3301, 0.2205, 0.8606], ["O", 0.327, 0.9852, 0.7534]]}, "structure_after_r2scan": {"lattice_angstrom": [[9.228, 5.328, 0.0], [-9.228, 5.328, 0.0], [0.0, 0.0, 44.599]], "sites_fractional": [["Si", 0.0003, 0.4992, 0.6153], ["Si", 0.1643, 0.8288, 0.6155], ["Si", 0.999, 0.9964, 0.6153], ["Si", 0.1663, 0.3293, 0.6148], ["Si", 0.3312, 0.6636, 0.6151], ["Si", 0.3348, 0.1633, 0.614], ["Si", 0.4968, 0.4983, 0.6138], ["Si", 0.663, 0.8289, 0.6147], ["Si", 0.4991, 0.9994, 0.6136], ["Si", 0.6672, 0.3321, 0.6145], ["Si", 0.8352, 0.6648, 0.6152], ["Si", 0.8343, 0.163, 0.6143], ["C", 0.166, 0.6647, 0.6008], ["C", 0.3308, 0.9963, 0.6005], ["C", 0.1667, 0.1635, 0.6011], ["C", 0.3309, 0.4976, 0.6004], ["C", 0.4977, 0.8313, 0.6008], ["C", 0.4995, 0.3319, 0.6006], ["C", 0.6668, 0.6634, 0.601], ["C", 0.832, 0.9955, 0.6008], ["C", 0.6675, 0.1653, 0.6007], ["C", 0.8341, 0.4986, 0.6007], ["C", 0.9998, 0.8313, 0.6009], ["C", 0.0011, 0.3326, 0.6011], ["Si", 0.1665, 0.6663, 0.5584], ["Si", 0.3322, 0.999, 0.5581], ["Si", 0.1665, 0.1659, 0.5583], ["Si", 0.3324, 0.4995, 0.5581], ["Si", 0.4993, 0.8329, 0.5583], ["Si", 0.4999, 0.3332, 0.5581], ["Si", 0.667, 0.666, 0.5583], ["Si", 0.833, 0.9988, 0.5584], ["Si", 0.667, 0.1665, 0.5582], ["Si", 0.8337, 0.4999, 0.5583], ["Si", 0.9999, 0.8329, 0.5584], ["Si", 0.0006, 0.3337, 0.5584], ["C", 0.1667, 0.5, 0.544], ["C", 0.3333, 0.8333, 0.544], ["C", 0.1667, 1.0, 0.544], ["C", 0.3333, 0.3333, 0.544], ["C", 0.5, 0.6667, 0.544], ["C", 0.5, 0.1667, 0.544], ["C", 0.6667, 0.5, 0.544], ["C", 0.8333, 0.8333, 0.544], ["C", 0.6667, 1.0, 0.544], ["C", 0.8333, 0.3333, 0.544], ["C", 0.0, 0.6667, 0.544], ["C", 0.0, 0.1667, 0.544], ["Si", 0.1667, 0.5, 0.5016], ["Si", 0.3333, 0.8333, 0.5016], ["Si", 0.1667, 1.0, 0.5016], ["Si", 0.3333, 0.3333, 0.5016], ["Si", 0.5, 0.6667, 0.5016], ["Si", 0.5, 0.1667, 0.5016], ["Si", 0.6667, 0.5, 0.5016], ["Si", 0.8333, 0.8333, 0.5016], ["Si", 0.6667, 1.0, 0.5016], ["Si", 0.8333, 0.3333, 0.5016], ["Si", 0.0, 0.6667, 0.5016], ["Si", 0.0, 0.1667, 0.5016], ["C", 0.1667, 0.6667, 0.4874], ["C", 0.3333, 0.0, 0.4874], ["C", 0.1667, 0.1667, 0.4874], ["C", 0.3333, 0.5, 0.4874], ["C", 0.5, 0.8333, 0.4874], ["C", 0.5, 0.3333, 0.4874], ["C", 0.6667, 0.6667, 0.4874], ["C", 0.8333, 0.0, 0.4874], ["C", 0.6667, 0.1667, 0.4874], ["C", 0.8333, 0.5, 0.4874], ["C", 0.0, 0.8333, 0.4874], ["C", 0.0, 0.3333, 0.4874], ["Si", 0.1667, 0.6667, 0.4451], ["Si", 0.3333, 0.0, 0.4451], ["Si", 0.1667, 0.1667, 0.4451], ["Si", 0.3333, 0.5, 0.4451], ["Si", 0.5, 0.8333, 0.4451], ["Si", 0.5, 0.3333, 0.4451], ["Si", 0.6667, 0.6667, 0.4451], ["Si", 0.8333, 0.0, 0.4451], ["Si", 0.6667, 0.1667, 0.4451], ["Si", 0.8333, 0.5, 0.4451], ["Si", 0.0, 0.8333, 0.4451], ["Si", 0.0, 0.3333, 0.4451], ["C", 1.0, 0.5, 0.4311], ["C", 0.1667, 0.8333, 0.4311], ["C", 0.0, 0.0, 0.4311], ["C", 0.1667, 0.3333, 0.4311], ["C", 0.3333, 0.6667, 0.4311], ["C", 0.3333, 0.1667, 0.4311], ["C", 0.5, 0.5, 0.4311], ["C", 0.6667, 0.8333, 0.4311], ["C", 0.5, 1.0, 0.4311], ["C", 0.6667, 0.3333, 0.4311], ["C", 0.8333, 0.6667, 0.4311], ["C", 0.8333, 0.1667, 0.4311], ["Si", 1.0, 0.5, 0.3886], ["Si", 0.1667, 0.8333, 0.3886], ["Si", 0.0, 0.0, 0.3886], ["Si", 0.1667, 0.3333, 0.3886], ["Si", 0.3333, 0.6667, 0.3886], ["Si", 0.3333, 0.1667, 0.3886], ["Si", 0.5, 0.5, 0.3886], ["Si", 0.6667, 0.8333, 0.3886], ["Si", 0.5, 1.0, 0.3886], ["Si", 0.6667, 0.3333, 0.3886], ["Si", 0.8333, 0.6667, 0.3886], ["Si", 0.8333, 0.1667, 0.3886], ["C", 0.1667, 0.6667, 0.3745], ["C", 0.3333, 0.0, 0.3745], ["C", 0.1667, 0.1667, 0.3745], ["C", 0.3333, 0.5, 0.3745], ["C", 0.5, 0.8333, 0.3745], ["C", 0.5, 0.3333, 0.3745], ["C", 0.6667, 0.6667, 0.3745], ["C", 0.8333, 0.0, 0.3745], ["C", 0.6667, 0.1667, 0.3745], ["C", 0.8333, 0.5, 0.3745], ["C", 0.0, 0.8333, 0.3745], ["C", 0.0, 0.3333, 0.3745], ["H", 0.1667, 0.6667, 0.3505], ["H", 0.3333, 0.0, 0.3505], ["H", 0.1667, 0.1667, 0.3505], ["H", 0.3333, 0.5, 0.3505], ["H", 0.5, 0.8333, 0.3505], ["H", 0.5, 0.3333, 0.3505], ["H", 0.6667, 0.6667, 0.3505], ["H", 0.8333, 0.0, 0.3505], ["H", 0.6667, 0.1667, 0.3505], ["H", 0.8333, 0.5, 0.3505], ["H", 0.0, 0.8333, 0.3505], ["H", 0.0, 0.3333, 0.3505], ["Si", 0.9984, 0.5036, 0.0004], ["Si", 0.1679, 0.8344, 1.0], ["Si", 0.0002, 0.0037, 0.0001], ["Si", 0.1697, 0.3357, 0.0005], ["Si", 0.3357, 0.6668, 0.9988], ["Si", 0.3303, 0.1657, 0.0012], ["Si", 0.5012, 0.502, 0.0003], ["Si", 0.6692, 0.8355, 0.9987], ["Si", 0.4948, 0.9996, 0.9985], ["Si", 0.6662, 0.3371, 0.9994], ["Si", 0.8339, 0.6714, 0.0007], ["Si", 0.8347, 0.1694, 0.9989], ["C", 0.168, 0.6677, 0.0133], ["C", 0.3323, 0.0002, 0.0146], ["C", 0.1651, 0.1684, 0.0146], ["C", 0.3342, 0.5013, 0.0143], ["C", 0.5014, 0.8356, 0.0125], ["C", 0.4993, 0.3337, 0.0138], ["C", 0.6674, 0.6692, 0.0142], ["C", 0.8336, 0.0028, 0.0135], ["C", 0.6654, 0.1676, 0.0119], ["C", 0.8328, 0.5033, 0.0143], ["C", 0.0017, 0.8368, 0.0135], ["C", 0.0014, 0.3366, 0.0135], ["Si", 0.1672, 0.6667, 0.0561], ["Si", 0.3332, 0.9996, 0.0565], ["Si", 0.166, 0.1669, 0.0567], ["Si", 0.3333, 0.5002, 0.0564], ["Si", 0.5004, 0.8337, 0.0556], ["Si", 0.5, 0.3333, 0.0563], ["Si", 0.6667, 0.6671, 0.0564], ["Si", 0.8332, 0.0005, 0.0561], ["Si", 0.666, 0.1663, 0.0555], ["Si", 0.833, 0.5006, 0.0565], ["Si", 0.0004, 0.8341, 0.0563], ["Si", 0.0004, 0.3339, 0.0562], ["C", 0.1667, 0.5, 0.0704], ["C", 0.3333, 0.8333, 0.0704], ["C", 0.1667, 1.0, 0.0704], ["C", 0.3333, 0.3333, 0.0704], ["C", 0.5, 0.6667, 0.0704], ["C", 0.5, 0.1667, 0.0704], ["C", 0.6667, 0.5, 0.0704], ["C", 0.8333, 0.8333, 0.0704], ["C", 0.6667, 1.0, 0.0704], ["C", 0.8333, 0.3333, 0.0704], ["C", 0.0, 0.6667, 0.0704], ["C", 0.0, 0.1667, 0.0704], ["Si", 0.1667, 0.5, 0.1129], ["Si", 0.3333, 0.8333, 0.1129], ["Si", 0.1667, 1.0, 0.1129], ["Si", 0.3333, 0.3333, 0.1129], ["Si", 0.5, 0.6667, 0.1129], ["Si", 0.5, 0.1667, 0.1129], ["Si", 0.6667, 0.5, 0.1129], ["Si", 0.8333, 0.8333, 0.1129], ["Si", 0.6667, 1.0, 0.1129], ["Si", 0.8333, 0.3333, 0.1129], ["Si", 0.0, 0.6667, 0.1129], ["Si", 0.0, 0.1667, 0.1129], ["C", 0.1667, 0.6667, 0.1271], ["C", 0.3333, 0.0, 0.1271], ["C", 0.1667, 0.1667, 0.1271], ["C", 0.3333, 0.5, 0.1271], ["C", 0.5, 0.8333, 0.1271], ["C", 0.5, 0.3333, 0.1271], ["C", 0.6667, 0.6667, 0.1271], ["C", 0.8333, 0.0, 0.1271], ["C", 0.6667, 0.1667, 0.1271], ["C", 0.8333, 0.5, 0.1271], ["C", 0.0, 0.8333, 0.1271], ["C", 0.0, 0.3333, 0.1271], ["Si", 0.1667, 0.6667, 0.1694], ["Si", 0.3333, 0.0, 0.1694], ["Si", 0.1667, 0.1667, 0.1694], ["Si", 0.3333, 0.5, 0.1694], ["Si", 0.5, 0.8333, 0.1694], ["Si", 0.5, 0.3333, 0.1694], ["Si", 0.6667, 0.6667, 0.1694], ["Si", 0.8333, 0.0, 0.1694], ["Si", 0.6667, 0.1667, 0.1694], ["Si", 0.8333, 0.5, 0.1694], ["Si", 0.0, 0.8333, 0.1694], ["Si", 0.0, 0.3333, 0.1694], ["C", 1.0, 0.5, 0.1834], ["C", 0.1667, 0.8333, 0.1834], ["C", 0.0, 0.0, 0.1834], ["C", 0.1667, 0.3333, 0.1834], ["C", 0.3333, 0.6667, 0.1834], ["C", 0.3333, 0.1667, 0.1834], ["C", 0.5, 0.5, 0.1834], ["C", 0.6667, 0.8333, 0.1834], ["C", 0.5, 1.0, 0.1834], ["C", 0.6667, 0.3333, 0.1834], ["C", 0.8333, 0.6667, 0.1834], ["C", 0.8333, 0.1667, 0.1834], ["Si", 1.0, 0.5, 0.2258], ["Si", 0.1667, 0.8333, 0.2258], ["Si", 0.0, 0.0, 0.2258], ["Si", 0.1667, 0.3333, 0.2258], ["Si", 0.3333, 0.6667, 0.2258], ["Si", 0.3333, 0.1667, 0.2258], ["Si", 0.5, 0.5, 0.2258], ["Si", 0.6667, 0.8333, 0.2258], ["Si", 0.5, 1.0, 0.2258], ["Si", 0.6667, 0.3333, 0.2258], ["Si", 0.8333, 0.6667, 0.2258], ["Si", 0.8333, 0.1667, 0.2258], ["C", 0.1667, 0.6667, 0.24], ["C", 0.3333, 0.0, 0.24], ["C", 0.1667, 0.1667, 0.24], ["C", 0.3333, 0.5, 0.24], ["C", 0.5, 0.8333, 0.24], ["C", 0.5, 0.3333, 0.24], ["C", 0.6667, 0.6667, 0.24], ["C", 0.8333, 0.0, 0.24], ["C", 0.6667, 0.1667, 0.24], ["C", 0.8333, 0.5, 0.24], ["C", 0.0, 0.8333, 0.24], ["C", 0.0, 0.3333, 0.24], ["H", 0.1667, 0.6667, 0.264], ["H", 0.3333, 0.0, 0.264], ["H", 0.1667, 0.1667, 0.264], ["H", 0.3333, 0.5, 0.264], ["H", 0.5, 0.8333, 0.264], ["H", 0.5, 0.3333, 0.264], ["H", 0.6667, 0.6667, 0.264], ["H", 0.8333, 0.0, 0.264], ["H", 0.6667, 0.1667, 0.264], ["H", 0.8333, 0.5, 0.264], ["H", 0.0, 0.8333, 0.264], ["H", 0.0, 0.3333, 0.264], ["O", 0.0058, 0.6631, 0.7034], ["O", 0.001, 0.9472, 0.729], ["O", 0.5388, 0.6394, 0.9016], ["O", 0.0745, 0.2416, 0.772], ["O", 0.1491, 0.0095, 0.7838], ["O", 0.9005, 0.4197, 0.9095], ["O", 0.2259, 0.6528, 0.7399], ["O", 0.8536, 0.1856, 0.9622], ["O", 0.02, 0.3858, 0.8567], ["Zr", 0.6145, 0.9749, 0.8849], ["Zr", 0.8379, 0.858, 0.9316], ["O", 0.004, 0.991, 0.6523], ["O", 0.562, 0.796, 0.718], ["O", 0.6453, 0.4249, 0.9019], ["O", 0.211, 0.9894, 0.6983], ["Ta", 0.3142, 0.9025, 0.9312], ["O", 0.3084, 0.1517, 0.9653], ["Zr", 0.9828, 0.1676, 0.8666], ["Zr", 0.8042, 0.481, 0.6815], ["O", 0.4656, 0.99, 0.9618], ["O", 0.4262, 0.228, 0.7073], ["O", 0.5449, 0.0718, 0.8118], ["Ta", 0.3679, 0.6518, 0.8139], ["Zr", 0.6135, 0.2837, 0.8041], ["Zr", 0.0172, 0.0674, 0.802], ["O", 0.9952, 0.9983, 0.8467], ["O", 0.6712, 0.3398, 0.651], ["O", 0.9476, 0.592, 0.8639], ["O", 0.3297, 0.0714, 0.9121], ["Zr", 0.3881, 0.5381, 0.9324], ["O", 0.1393, 0.2696, 0.8273], ["Zr", 0.1341, 0.5931, 0.8792], ["O", 0.0444, 0.96, 0.9065], ["O", 0.3313, 0.4921, 0.7869], ["Zr", 0.3622, 0.3542, 0.8168], ["O", 0.6427, 0.8087, 0.6506], ["O", 0.1734, 0.3344, 0.9624], ["O", 0.8512, 0.1613, 0.6502], ["Zr", 0.0052, 0.3585, 0.8068], ["O", 0.6512, 0.0025, 0.7589], ["O", 0.9255, 0.3723, 0.7633], ["O", 0.6082, 0.3852, 0.8498], ["Zr", 0.4264, 0.8605, 0.7398], ["O", 0.5751, 0.739, 0.7988], ["O", 0.6319, 0.5052, 0.6952], ["Zr", 0.6543, 0.9584, 0.8047], ["O", 0.0517, 0.2165, 0.9089], ["O", 0.7944, 0.7144, 0.8406], ["O", 0.5022, 0.5088, 0.964], ["Zr", 0.5863, 0.6737, 0.6848], ["O", 0.7824, 0.4559, 0.7298], ["Ta", 0.4579, 0.2515, 0.8883], ["O", 0.6799, 0.6539, 0.7493], ["O", 0.3407, 0.659, 0.9623], ["Zr", 0.2179, 0.0865, 0.7392], ["O", 0.0013, 0.0079, 0.9625], ["Zr", 0.3093, 0.9678, 0.8033], ["O", 0.3194, 0.6533, 0.6521], ["Zr", 0.3422, 0.3265, 0.6799], ["O", 0.392, 0.1842, 0.8089], ["O", 0.9202, 0.6614, 0.7788], ["O", 0.3931, 0.8197, 0.7915], ["O", 0.5814, 0.8822, 0.8467], ["Zr", 0.783, 0.9005, 0.7351], ["O", 0.9831, 0.4998, 0.9631], ["Zr", 0.2257, 0.4076, 0.7431], ["O", 0.4337, 0.8543, 0.9095], ["O", 0.1752, 0.8766, 0.8384], ["O", 0.8234, 0.6944, 0.9032], ["O", 0.1926, 0.5076, 0.9131], ["Zr", 0.794, 0.3611, 0.8673], ["O", 0.492, 0.0116, 0.6502], ["Zr", 0.0014, 0.8545, 0.6836], ["O", 0.5535, 0.0765, 0.7115], ["O", 0.8584, 0.1064, 0.7187], ["O", 0.8138, 0.3535, 0.8212], ["O", 0.8399, 0.6807, 0.9631], ["O", 0.4588, 0.5408, 0.8401], ["O", 0.3479, 0.1666, 0.6517], ["O", 0.689, 0.8371, 0.9623], ["Zr", 0.5685, 0.4317, 0.7396], ["O", 0.0026, 0.5069, 0.6527], ["Ta", 0.4066, 0.0469, 0.6836], ["O", 0.1724, 0.832, 0.9629], ["Zr", 0.9827, 0.2421, 0.6846], ["O", 0.8322, 0.9064, 0.7822], ["O", 0.1215, 0.4455, 0.7043], ["Zr", 0.0116, 0.8202, 0.8685], ["O", 0.3448, 0.3002, 0.7565], ["O", 0.6033, 0.2603, 0.7601], ["O", 0.8588, 0.1231, 0.8174], ["O", 0.8413, 0.3145, 0.6959], ["Zr", 0.1799, 0.6434, 0.6835], ["Zr", 0.7428, 0.6785, 0.7929], ["O", 0.4776, 0.4961, 0.6509], ["O", 0.1531, 0.5621, 0.8021], ["Zr", 0.6419, 0.5894, 0.8706], ["Zr", 0.7435, 0.2174, 0.7345], ["O", 0.7779, 0.9474, 0.8999], ["O", 0.4064, 0.4905, 0.7133], ["O", 0.1694, 0.3165, 0.6523], ["O", 0.5672, 0.1539, 0.8812], ["O", 0.8484, 0.6652, 0.6525], ["O", 0.1663, 0.233, 0.71], ["O", 0.3372, 0.8464, 0.6977], ["O", 0.1534, 0.7739, 0.9015], ["O", 0.1583, 0.8206, 0.6527], ["O", 0.3594, 0.3299, 0.9152], ["Zr", 0.0063, 0.3444, 0.9372], ["Zr", 0.1799, 0.1415, 0.9322], ["O", 0.7938, 0.7988, 0.697], ["O", 0.6768, 0.3585, 0.9627], ["O", 0.7994, 0.1707, 0.8744], ["O", 0.2995, 0.6681, 0.8517], ["Zr", 0.9915, 0.5789, 0.7494], ["Zr", 0.8052, 0.5133, 0.9355], ["O", 0.5855, 0.461, 0.792], ["O", 0.3307, 0.2385, 0.8597], ["O", 0.328, 0.9746, 0.7548]]}, "definitions": "The barrier for holes is the channel's valence edge less the insulator's, and that for electrons is the insulator's conduction edge less the channel's. By our own rule, the glass's valence edge passes over one filled level for every 20 anions, which in oxides usually puts it 0.2 to 0.7 eV under the highest, and with nitrogen can put it further. Its conduction edge passes over up to as many empty levels that are spread over fewer than ten atoms.", "run_times": ["r²SCAN and HSE06 on the channel's crystal (8 atoms): 8 s on 16 vCPUs (Intel Xeon).", "melt, quench and vibrations of the glass with PET-MAD, 6 runs (107 atoms): 2,308 to 2,404 s each on 4 vCPUs (AMD EPYC).", "r²SCAN relaxation of the glass in the DFT code, 6 runs (107 atoms): 113 to 614 s each on 16 vCPUs (AMD EPYC, Intel Xeon).", "levels of the glass in the DFT code, once with HSE06 and twice with dielectric-dependent PBE0, 6 runs (107 atoms): 336 to 632 s each on 16 vCPUs (AMD EPYC, Intel Xeon).", "melt and quench of the insulator on the channel with PET-MAD, 10 runs (287 atoms): 850 to 3,251 s each on 16 vCPUs (AMD EPYC, Intel Xeon).", "r²SCAN relaxation of the stack in the DFT code, 10 runs (383 atoms): 205 to 631 s each on 16 vCPUs (AMD EPYC, Intel Xeon)."]}